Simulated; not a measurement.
{"material": "amorphous Zn₇₉Ga₂₁ oxide", "nominal_atomic_percent": {"Ga": 9.98, "O": 52.49, "Zn": 37.53}, "how_its_cells_were_made": "The learned potential PET-MAD-S 1.6 cooled 6 melts of about 100 atoms (starting temperature 2700 to 3100 K) at 59 to 68 K/ps, with its pressure corrected to DFT's, to 45% of their starting temperature, and then to 300 K in a few ps. VASP, in r²SCAN+rVV10 without spin, then relaxed each glass's atoms and volume at 0 K. Springs kept the hot anions from pairing. So fast a quench leaves more disorder than a real glass has, and the composition may really crystallise or unmix.", "cell": "Number 2 of 6. One cell's values scatter about the glass's.", "atoms_in_the_cell": {"Ga": 10, "O": 52, "Zn": 37}, "structure": {"method": "A learned potential's quench, last relaxed in r²SCAN+rVV10 by our DFT code.", "cubic_cell_side_angstrom": 10.607, "positions_angstrom": {"Ga": [[3.94, 6.87, 5.18], [0.58, 7.77, 4.86], [0.95, 5.74, 2.59], [5.13, 8.98, 6.83], [5.06, 7.52, 9.52], [5.05, 4.43, 0.36], [7.96, 9.84, 2.29], [9.18, 4.13, 1.25], [9.73, 3.23, 9.13], [3.51, 4.71, 3.05]], "O": [[0.76, 6.21, 8.56], [1.05, 1.76, 1.73], [3.48, 1.54, 7.9], [6.93, 8.98, 6.06], [6.76, 8.1, 9.17], [3.39, 0.27, 0.21], [6.99, 10.37, 0.78], [4.16, 5.12, 4.73], [10.27, 9.23, 5.65], [6.68, 2.81, 3.66], [3.96, 9.85, 5.74], [2.19, 7.13, 5.82], [5.89, 5.88, 10.24], [0.93, 3.07, 9.49], [8.69, 4.41, 10.12], [4.98, 2.28, 5.87], [0.57, 1.08, 6.81], [4.51, 0.27, 2.72], [3.34, 6.79, 9.21], [6.24, 1.17, 8.93], [1.58, 4.54, 3.89], [7.97, 0.26, 3.77], [0.36, 4.61, 1.31], [5.4, 4.38, 7.69], [1.68, 9.1, 3.83], [4.43, 9.15, 8.51], [8.43, 5.18, 2.57], [7.25, 5.78, 4.96], [5.82, 2.81, 0.71], [3.47, 3.0, 2.42], [8.13, 6.27, 7.72], [9.57, 3.74, 7.4], [2.31, 4.11, 7.09], [1.42, 8.24, 0.59], [10.36, 6.14, 5.54], [1.2, 8.99, 8.61], [5.21, 5.22, 2.18], [10.53, 7.2, 3.08], [8.76, 2.36, 1.5], [3.26, 4.36, 10.53], [9.77, 3.13, 4.39], [4.8, 7.83, 3.85], [8.89, 9.59, 8.42], [9.67, 9.91, 1.54], [8.15, 1.2, 6.34], [5.07, 7.12, 6.62], [4.63, 8.15, 0.69], [2.69, 6.22, 2.27], [2.15, 1.34, 4.41], [9.07, 1.54, 9.64], [9.01, 7.39, 0.09], [7.36, 8.1, 2.72]], "Zn": [[7.73, 6.1, 9.68], [2.2, 7.53, 7.81], [10.59, 10.07, 7.67], [6.54, 5.58, 6.82], [2.8, 1.09, 2.2], [5.38, 2.53, 7.93], [2.35, 4.95, 8.91], [0.15, 7.53, 9.85], [5.48, 7.16, 2.08], [1.03, 10.6, 5.08], [7.89, 8.15, 7.58], [6.73, 7.66, 4.59], [9.09, 5.06, 4.53], [1.42, 5.09, 5.76], [3.71, 9.51, 3.86], [5.02, 10.03, 1.03], [4.42, 0.39, 9.13], [8.81, 7.01, 1.97], [10.09, 1.08, 0.77], [7.95, 0.68, 8.21], [2.26, 9.62, 10.04], [0.64, 8.96, 2.18], [8.49, 2.09, 3.36], [7.27, 1.77, 0.06], [1.74, 2.29, 7.92], [1.83, 3.28, 0.65], [2.92, 6.96, 0.53], [8.06, 9.1, 10.21], [4.1, 4.0, 6.3], [6.67, 1.82, 5.32], [9.79, 2.31, 6.17], [9.91, 5.66, 7.45], [5.27, 2.16, 2.48], [3.46, 1.11, 5.93], [6.58, 4.72, 3.45], [8.49, 10.07, 5.45], [0.99, 2.69, 3.58]]}}, "density": {"method": "The volume that VASP's r²SCAN+rVV10 gave after the learned potential's quench.", "known_error": "It was 4% from the measured density (root mean square) in 45 oxide glasses and dense films.", "g_per_cm3": 5.49}, "thermal_conductivity": {"method": "Calculated by the harmonic theory of Allen and Feldman, in r²SCAN+rVV10 without spin, by our plane-wave PAW DFT code. That relaxed the cell's atoms again at its volume, to 0.003 eV/Å, and found its force constants by perturbation theory, at 500 eV and Γ. They were interpolated to 4×4×4 wavevectors, with the long-ranged forces of the Born charges. A mode's diffusivity sums its couplings to the others by the heat flux, and we gave that sum's delta function a Gaussian's standard deviation of 0.94 meV, which is four spacings of the lower half of the modes. The modes have Bose–Einstein statistics, and the structure is frozen at every temperature. Anharmonicity, the long free paths of sound waves, any electrons' heat and a film's interfaces are left out.", "known_error": "It usually reads low, and it failed its check on films. For about 55 bulk oxide glasses at room temperature, it gave a median 0.8 of the measured value, and 0.65 to 1.1 for eight in ten. About a quarter of those were measured as diffusivities, which we multiplied by our own heat capacities. For 19 oxide and nitride films the median was 0.8 too, but that range was 0.5 to 1.6, and it predicted the changes between one laboratory's films no better than assuming none. In–Zn and In–Ga–Zn oxides read 0.45 to 0.75, and no oxide of Hf or Zr could be checked. Other temperatures are nearly unchecked, and the cold values can be much lower still, as Si₃N₄'s was at 100 K.", "at_300_k_w_per_m_k": 0.773, "along_x_y_and_z_at_300_k_w_per_m_k": [0.774, 0.768, 0.777], "by_temperature_w_per_m_k": {"100 K": 0.481, "150 K": 0.605, "200 K": 0.684, "250 K": 0.737, "300 K": 0.773, "400 K": 0.816, "500 K": 0.84, "600 K": 0.853}}, "dielectric_response": {"method": "Perturbation theory in r²SCAN+rVV10 by our DFT code, on a shifted 2×2×2 mesh, with the ions' part from the harmonic modes at Γ. One soft mode can dominate that part in a cell.", "known_error": "These weren't themselves checked against measurements. In 356 oxide cells both constants were a median 2% above those of a method in VASP, whose static constant erred by about 25% against measured oxides. That one was 1.6 to 1.8 times too high for five of nine films with much La or Zr, and only 0.4 to 0.6 of the four highest measured constants, those of Nb₂O₅, SrTa₂O₆, LaLuO₃ and a bismuth borate.", "electronic_dielectric_constant": 4.11, "static_dielectric_constant": 13.4, "mean_born_charges_e": {"Ga": 2.84, "O": -2.03, "Zn": 2.09}}, "run_times": ["r²SCAN+rVV10 relaxation, perturbation theory with a field and Allen–Feldman sums in our DFT code (99 atoms): 605 s on 16 vCPUs (AMD EPYC)."]}